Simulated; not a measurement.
{"fragment": "Ru(EtCp)2", "formula": "RuC14H18", "covered_by": "NH*, 10 in the cell, or 5.9 a nm²", "abbreviations": {"EtCp": "ethylcyclopentadienyl, C7H9"}, "face": "Ru(10-15)", "about": "Part of a network of reactions for the thermal atomic layer deposition of Ru on itself. The slab was cut from the crystal at rev-vdW-DF2's lattice (a = 2.711, c = 4.276 Å), and is 7.2 Å thick, with its lowest 50% of atoms held. It has narrow (0001) terraces, between steps of both close-packed sorts. In rev-vdW-DF2's tests of this slab with Cl, CO and an adatom, a finer k-mesh than the energies' moved an energy of adsorption by up to 0.01 eV (0.6%), a wider cell (where the site was the same) by 0.01 eV (0.6%), and more held layers by 0.13 eV (7.0%), where the percentages are of those energies' mean size.", "method": "Plane-wave PAW DFT in our DFT code. rev-vdW-DF2 made the structures and vibrations, from starts that learned potentials proposed, and r²SCAN+rVV10, optB88-vdW and RPBE are single points on those structures. optB88-vdW is close kin to rev-vdW-DF2, so their agreement shows little. RPBE has no dispersion, so it binds large fragments too weakly, to the slab and to each other. A star marks what is adsorbed. Energies are electronic, with no zero-point energy unless they say so. PET-MAD ran with D3 dispersion. The slab is Ru100, with its lowest 50 atoms held, in a cell of 1.69 nm² by 27.5 Å, with a dipole correction. Its k-mesh is 2×2 shifted for structures and 2×2 shifted for energies, which are extrapolated from a Gaussian smearing of 0.2 eV. Each energy had a search for lower electronic states. rev-vdW-DF2's also tested for a magnet, and the other methods have spin only where it found one. In a bond or a structure the slab's atoms are marked (s) and the layer's (l), and z is from the slab's highest atom under the layer alone. Atoms count as bonded within 1.22 times the sum of their covalent radii plus 0.1 Å, and hollows of different stacking aren't told apart. Wavenumbers are with the slab held still, so by the reduced mass the stretch of a bond to one of its atoms is too low, by up to about half where that atom is much the lighter. The layer is held still too, so the stretch of a heavy atom's bond to one of its light atoms can be several times too low. The layer's copies are spectators, and whatever the equation names is added to them. Every structure has that same count, which stay whole on the slab but are arranged anew, and its energy is taken against the layer alone, as its own search arranged it, which needn't be the lowest way. What is added can squeeze the spectators into the rest of a small cell, which can cost more than on a wide face at this coverage. Only a metal atom that is added, bare or in a complex, may bond to spectators, and not if one of its ligands is their like. Any other bond to one counts as another species, and so as another step. Whether such a layer would form, or last at a process's temperature, isn't tested here.", "the_layer_alone_in_rev-vdW-DF2": {"copies_by_their_bonds": {"N to 3 Ru": 8, "N to 4 Ru": 2}}, "known_errors": ["Against 9 binding energies of H, O and small molecules on Ru, Rh and Ir, derived from measurements, the mean absolute error was 0.33 eV (29% of the mean size) in rev-vdW-DF2, 0.49 (43%) in r²SCAN+rVV10, 0.33 (29%) in optB88-vdW and 0.29 (25%) in RPBE. In rev-vdW-DF2, all of them were too strong. RPBE's error is mostly that of NH₃ and two alkanes, which it binds too weakly or not at all. In rev-vdW-DF2, 7 differences between them of over 0.2 eV (0.61 on average) were 25% off, and 100% had the right sign. So rev-vdW-DF2 missed our pass mark (0.2 eV and 25%, with differences under 50% off and 85% right in sign). Trends between faces are barely tested. No measured case had a halogen, a precursor or a large ligand, or was on Mo or a compound.", "In all 26 whole reactions that were checked against tabulated enthalpies (of metal halides, carbonyls and RuO₄), all four methods put the way from the gaseous precursor to the film too far uphill, by a mean 1.6 to 1.9 eV a molecule (47% to 57% of the mean size). Their spread doesn't show this error, and how it's shared among the steps is unknown.", "That check is of clean faces. Among spectators only two values were checked, water's binding among O on Ru and CO's barrier to burning among O on Rh (with 0.44 of a layer, against the measured 0.5), and the mean absolute error was 0.18 eV (20% of the mean size) in rev-vdW-DF2, 0.33 (37%) in r²SCAN+rVV10, 0.18 (21%) in optB88-vdW and 0.27 (30%) in RPBE. These are too few for a pass.", "A lower arrangement may exist. A fragment that is no step's reactant has seldom had such a start.", "Of 161 random states and tops on covered faces, a search twice as long from another seed found one lower by over 0.1 eV for 29 (18%), by 1.12 eV at most, and only a higher one for 25. It found one for 1 of the 2 that had none.", "In 14 random cases with no spin in the narrower cells, VASP's r²SCAN+rVV10 gave the saddles' heights over their two ends within 0.008 eV of this program's on average (1.0% of their mean size), and 0.04 eV at worst."], "search": "The learned potential PET-MAD relaxed 56 starts, and then 48 changes to the lowest. The starts brought the free molecule down onto the layer or into a hole in it, or took its poses from the clean face, so a lower form may lie behind a barrier. One more had DFT's state on the clean face, held while the spectators settled. Another learned potential relaxed the lowest again. DFT relaxed 7 of the proposed structures.", "reaction": "Ru(EtCp)2(g) → Ru(EtCp)2*", "its_energy_eV": {"covered": {"rev-vdW-DF2": -1.26, "r²SCAN+rVV10": -1.69, "optB88-vdW": -1.22, "RPBE": 1.45, "range": "3.14 eV, 223% of their mean size (0.47 eV without RPBE)", "signs": "differ, but only by RPBE's"}, "clean": {"rev-vdW-DF2": -3.07, "r²SCAN+rVV10": -3.64, "optB88-vdW": -2.86, "RPBE": 0.29}}, "rise_from_the_clean_face_eV": {"rev-vdW-DF2": 1.82, "r²SCAN+rVV10": 1.95, "optB88-vdW": 1.64, "RPBE": 1.16, "range": "0.79 eV, 48% of their mean size (0.31 eV without RPBE)", "signs": "agree"}, "entrance": "PET-MAD pressed the molecule through the layer onto the slab and lifted it off in several ways, and DFT relaxed only the highest point of the lowest one or two, with the height of its centre held and springs that keep its bonds from stretching far, which can raise it. A point whose layer then moved by over 0.8 Å is passed over, so the easiest way in may be lower. It lay 3.9 Å from the slab, and at -0.18 eV against the free molecule in rev-vdW-DF2. So no clear barrier over the gas was seen, but the potential may hide one further in.", "in_rev-vdW-DF2": {"bonded": "Ru to 3 Ru; C to 1 Ru (×5)", "bonded_on_the_clean_face": "Ru to 5 Ru; C to 1 Ru (×3); C to 2 Ru (×2); H to 1 Ru", "bonds_to_the_slab_Å": {"Ru1–Ru(s)": [2.56, 2.68, 2.7], "C25–Ru(s)": [2.53], "C26–Ru(s)": [2.11], "C28–Ru(s)": [2.15], "C30–Ru(s)": [2.4], "C32–Ru(s)": [2.15]}, "own_bonds_Å": {"C2–C6": 1.54, "Ru1–C9": 2.26, "C6–C9": 1.5, "Ru1–C10": 2.25, "C9–C10": 1.44, "Ru1–C12": 2.26, "C10–C12": 1.43, "Ru1–C14": 2.24, "C12–C14": 1.43, "Ru1–C16": 2.23, "C9–C16": 1.43, "C14–C16": 1.44, "C18–C22": 1.53, "C22–C25": 1.51, "Ru1–C26": 2.33, "C25–C26": 1.48, "Ru1–H27": 1.83, "C26–H27": 1.16, "C26–C28": 1.5, "C28–C30": 1.46, "C25–C32": 1.44, "C30–C32": 1.45}, "bader_charge_e": -0.43, "bader_charges_e": {"Ru1": 0.34, "C2": 0.03, "C6": 0.08, "C9": -0.08, "C10": -0.12, "C12": -0.1, "C14": -0.12, "C16": -0.11, "C18": 0.03, "C22": 0.05, "C25": -0.11, "C26": -0.23, "C28": -0.12, "C30": -0.14, "C32": -0.13}, "work_function_eV": {"the_layer_alone": 3.76, "with_it": 3.13}, "wavenumbers_cm-1": "38 42 58 74 80 84 103 116 125 135 141 153 198 215 221 225 240 275 303 305 314 345 411 419 429 547 563 577 588 616 633 735 748 752 764 768 769 774 802 819 844 862 866 876 892 943 952 962 966 988 1021 1023 1024 1028 1043 1050 1057 1158 1175 1192 1207 1221 1236 1242 1280 1292 1300 1326 1340 1346 1358 1360 1369 1371 1425 1434 1440 1445 1446 1457 1462 2335 2875 2920 2934 2935 2942 2967 2973 2991 2997 3006 3010 3012 3015 3070 3095 3098 3116", "to_the_nearest_spectators_Å": ["H20–H(l) 1.99", "H20–H(l) 2.22", "H13–N(l) 2.92"], "structure_Å": "Ru1 0.00 0.00 1.54; C2 -0.39 -2.03 5.79; H3 -1.20 -2.26 6.50; H4 0.07 -2.98 5.48; H5 0.38 -1.45 6.32; C6 -0.93 -1.26 4.58; H7 -1.71 -1.85 4.07; H8 -1.41 -0.33 4.91; C9 0.15 -0.94 3.60; C10 0.96 0.25 3.56; H11 0.80 1.14 4.17; C12 2.00 0.10 2.59; H13 2.77 0.83 2.33; C14 1.84 -1.19 2.00; H15 2.53 -1.65 1.28; C16 0.70 -1.82 2.62; H17 0.36 -2.84 2.41; C18 -4.86 1.72 3.25; H19 -5.35 0.97 3.89; H20 -5.50 1.87 2.36; H21 -4.84 2.67 3.80; C22 -3.45 1.26 2.88; H23 -3.47 0.25 2.43; H24 -2.87 1.13 3.81; C25 -2.67 2.20 1.99; C26 -1.27 1.95 1.57; H27 -0.69 1.44 2.43; C28 -0.69 3.25 1.13; H29 0.35 3.51 1.36; C30 -1.76 4.24 1.28; H31 -1.57 5.32 1.32; C32 -2.91 3.62 1.90; H33 -3.69 4.16 2.43; Ru(s) 0.48 0.71 -1.01; Ru(s) -1.97 0.83 -0.08; Ru(s) -0.91 -1.59 -0.24; Ru(s) -3.43 3.30 -0.16; Ru(s) -0.88 3.04 -1.01; H(l) -4.80 0.83 0.81; H(l) -6.00 3.47 0.91; N(l) 5.21 1.74 1.01"}, "doubts": ["Some of these results are doubtful; see the notes after them."], "notes_on_the_results": {"doubts": ["Ru(EtCp)2* has a ring that lies on the surface, and holds its Ru by only one carbon, so it's well on the way to splitting.", "In rev-vdW-DF2 1 of 7 starts of Ru(EtCp)2* didn't stay as they were. The lowest of those became Ru(EtCp)* + (EtCp)*, 0.44 eV below the given state, which may be short-lived.", "Ru(EtCp)2* on the clean face has a ring that lies on the slab, and holds its Ru by only one carbon, so it's well on the way to splitting."]}, "run_times": ["a search for a fragment's layers with the learned potential PET-MAD (170 atoms): 4,888 s on 16 vCPUs (AMD EPYC).", "anneals by molecular dynamics, and relaxations with a learned potential, and not DFT (120 atoms): 128 s on one shared H100.", "relaxations with a learned potential, and not DFT, 2 runs (120 to 153 atoms): 1 to 3 s each on one shared H100.", "rev-vdW-DF2 relaxation of a slab in our DFT code, 12 runs (120 to 153 atoms): 169 to 5,273 s each on 16 vCPUs (AMD EPYC, Intel Xeon).", "rev-vdW-DF2 single point on a slab in our DFT code, with a search for lower electronic states, 7 runs (120 to 153 atoms): 76 to 1,536 s each on 16 vCPUs (AMD EPYC, Intel Xeon).", "a search for a fragment's poses with the learned potential PET-MAD (133 atoms): 1,521 s on 16 vCPUs (AMD EPYC).", "a search for a fragment's poses among spectators with the learned potential PET-MAD (153 atoms): 2,738 s on 16 vCPUs (Intel Xeon).", "a search for spectators' places around a held fragment with the learned potential PET-MAD (153 atoms): 210 s on 16 vCPUs (AMD EPYC).", "r²SCAN+rVV10 single point on a slab in our DFT code, with a search for lower electronic states, 4 runs (120 to 153 atoms): 334 to 696 s each on 16 vCPUs (AMD EPYC, Intel Xeon).", "optB88-vdW single point on a slab in our DFT code, with a search for lower electronic states, 4 runs (120 to 153 atoms): 61 to 215 s each on 16 vCPUs (AMD EPYC, Intel Xeon).", "RPBE single point on a slab in our DFT code, with a search for lower electronic states, 4 runs (120 to 153 atoms): 97 to 267 s each on 16 vCPUs (AMD EPYC, Intel Xeon).", "rev-vdW-DF2 force constants of an adsorbate by finite differences in our DFT code, 6 runs (153 atoms): 1,400 to 4,727 s each on 16 vCPUs (AMD EPYC, Intel Xeon).", "rev-vdW-DF2 relaxation with a molecule's height held in our DFT code, with the learned potential PET-MAD choosing the steps, 2 runs (153 atoms): 444 to 2,568 s each on 16 vCPUs (AMD EPYC, Intel Xeon)."]}